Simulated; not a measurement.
{"formula": "Na5CaTaP4", "space_group": "Cc", "property": "electric field gradients and quadrupole couplings", "method": {"name": "r²SCAN", "program": "dft", "known_error": "In our tests on 74 crystals, 83 quadrupole couplings of various elements lay typically 10% from the measured ones, and within 25% four times in five, though small ones can be far off."}, "notes": ["The gradients are for atoms at rest. Vzz is the tensor's principal value of largest size. A coupling is the size of eQVzz/h, for the isotope's tabulated quadrupole moment Q (Stone, IAEA, INDC(NDS)-0833, 2021). A site's number counts its element's sites in the structure's order.", "Spin–orbit coupling is left out, which can move the gradients at and beside Ta. In our tests it moved some heavy elements' by next to nothing, and Bi's in Bi₂Se₃ by over half.", "The remaining notes are on the crystal's structure and ground state.", "The gap in r²SCAN is typically 20 to 30% too narrow, by our tests."], "caution": "Some of these results are doubtful; see the notes after them.", "values": {"sites": {"Na1": {"Vzz_1e21_V_per_m2": -0.62, "asymmetry": 0.25, "Vzz_axis": "at 31° to its shortest bond (to P)", "isotope": "23Na", "quadrupole_coupling_size_MHz": 1.56, "highest_NQR_line_MHz": 0.789}, "Na2": {"Vzz_1e21_V_per_m2": 0.83, "asymmetry": 0.93, "Vzz_axis": "at 85° to its shortest bond (to P)", "isotope": "23Na", "quadrupole_coupling_size_MHz": 2.08, "highest_NQR_line_MHz": 1.18}, "Na3": {"Vzz_1e21_V_per_m2": 0.79, "asymmetry": 0.85, "Vzz_axis": "at 83° to its shortest bond (to P)", "isotope": "23Na", "quadrupole_coupling_size_MHz": 1.98, "highest_NQR_line_MHz": 1.1}, "Na4": {"Vzz_1e21_V_per_m2": 0.77, "asymmetry": 0.48, "Vzz_axis": "at 89° to its shortest bond (to P)", "isotope": "23Na", "quadrupole_coupling_size_MHz": 1.94, "highest_NQR_line_MHz": 1.01}, "Na5": {"Vzz_1e21_V_per_m2": -0.48, "asymmetry": 0.68, "Vzz_axis": "at 80° to its shortest bond (to P)", "isotope": "23Na", "quadrupole_coupling_size_MHz": 1.19, "highest_NQR_line_MHz": 0.642}, "Ca": {"Vzz_1e21_V_per_m2": -2.14, "asymmetry": 0.32, "isotope": "43Ca", "quadrupole_coupling_size_MHz": 2.12, "highest_NQR_line_MHz": 0.448}, "Ta": {"Vzz_1e21_V_per_m2": -4.92, "asymmetry": 0.68, "isotope": "181Ta", "quadrupole_coupling_size_MHz": 377, "highest_NQR_line_MHz": 76.9}, "P1": {"Vzz_1e21_V_per_m2": -2.65, "asymmetry": 0.2}, "P2": {"Vzz_1e21_V_per_m2": -3.88, "asymmetry": 0.38}, "P3": {"Vzz_1e21_V_per_m2": -3.19, "asymmetry": 0.13}, "P4": {"Vzz_1e21_V_per_m2": -3.1, "asymmetry": 0.14}}}, "structure": {"cell": {"a": 9.205, "b": 15.996, "c": 7.183, "beta": 91.61}, "sites": [["Na", "4a", 0, 0.0338, 0], ["Na", "4a", 0.0094, 0.359, 0.3321], ["Na", "4a", 0.2271, 0.4303, 0.8032], ["Na", "4a", 0.2873, 0.0707, 0.3471], ["Na", "4a", 0.3018, 0.2663, 0.497], ["Ca", "4a", 0.2063, 0.2359, 0.0047], ["Ta", "4a", 0.0067, 0.1661, 0.6107], ["P", "4a", 0.0007, 0.3073, 0.7211], ["P", "4a", 0.01, 0.1711, 0.2793], ["P", "4a", 0.2165, 0.0981, 0.7355], ["P", "4a", 0.2878, 0.401, 0.1976]], "relaxed_in": "r²SCAN", "starting_structure": "a guess, made by putting other elements into another crystal's structure, and relaxing or resizing it with learned potentials"}, "ground_state": {"method": "r²SCAN", "program": "dft", "energy_above_hull_meV_per_atom": 0, "magnetic_order": "none"}, "notes_on_the_results": {"notes": ["Where the asymmetry is near 1, Vzz's sign and axis say little."]}, "run_times": {"this_property": ["r²SCAN single point with electric field gradients (22 atoms, 80 k-points): 22 s on 16 vCPUs (Intel Xeon)."]}}